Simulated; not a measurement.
{"formula": "Ba2AgPuO6", "space_group": "I4/m", "property": "phonon spectrum", "method": {"name": "harmonic phonons by finite displacements in r²SCAN", "program": "Our DFT code for the forces and phonopy 4.13 for the interpolation, with our own scripts for the force constants and sums", "known_error": "In our tests of r²SCAN, 11 of 136 crystals with a measured structure had an imaginary mode, and in 7 crystals whose lowest mode was at 20i to 73i cm⁻¹, VASP's lay within 9 cm⁻¹ of it."}, "notes": ["The LO–TO splitting is from Born charges and ε∞ found by perturbation theory in our DFT code with PBEsol+U, on the crystal as relaxed in PBEsol+U, with a U of 4 eV on Pu, so the longitudinal modes and the highest frequency are less sure than the rest.", "The zone's boundary is listed only where a wave doubles the cell.", "A negative frequency is an imaginary one.", "Wavevectors q are in the reciprocal axes of the conventional cell.", "The vibrations are calculated without spin–orbit coupling, which can shift them with such heavy atoms.", "We haven't tested the vibrations of any compound of Np, Pu, Am or Cm against measurement.", "The remaining notes are on the crystal's structure and ground state.", "A partly filled 5f shell has several states in r²SCAN, and a calculation can end in one that is up to 0.1 eV per atom above the lowest, with another gap and another ranking of the magnetic orders.", "r²SCAN puts the filled 5f levels of plutonium too high and the empty ones too low, so the real gap may be much wider than r²SCAN's, as it was by 1.5 to 2 eV in our tests of three dioxides.", "With spin–orbit coupling a gap in r²SCAN is usually too narrow, so it needn't be nearer the real one than the gap without.", "r²SCAN can choose the wrong magnetic order, or give one to a crystal that really has none."], "caution": "Some of these results are doubtful; see the notes after them.", "structure": {"cell": {"a": 6.03, "c": 8.778}, "sites": [["Ag", "2a", 0, 0, 0], ["Ba", "4d", 0, 0.5, 0.25], ["Pu", "2b", 0, 0, 0.5], ["O", "4e", 0, 0, 0.2704], ["O", "8h", 0.2169, 0.3255, 0]], "relaxed_in": "r²SCAN", "starting_structure": "a calculated one, made by putting other elements into a structure from the Materials Project or the Crystallography Open Database and relaxing it with the learned potential PET-OMat"}, "values": {"has_imaginary_modes": true, "most_imaginary_frequency_cm-1": -21, "most_imaginary_at": "q = (1/8, 1/8, 0)", "highest_frequency_cm-1": 643, "optical_frequencies_at_gamma_cm-1": [9, 9, 91, 91, 102, 106, 106, 109, 119, 119, 130, 168, 249, 249, 286, 292, 292, 303, 328, 328, 331, 357, 359, 561, 561, 565, 642], "frequencies_at_zone_boundary_cm-1": {"q = (1/2, 1/2, 0)": [18, 55, 66, 70, 77, 83, 88, 90, 92, 102, 129, 138, 140, 143, 147, 263, 268, 275, 305, 305, 307, 308, 328, 346, 370, 499, 563, 568, 589, 624], "q = (1/2, 0, 1/2)": [42, 45, 53, 55, 76, 80, 97, 98, 107, 114, 115, 121, 122, 130, 165, 249, 255, 279, 288, 301, 316, 320, 338, 362, 439, 443, 516, 523, 626, 639], "q = (0, 0, 1)": [50, 50, 58, 58, 76, 81, 81, 94, 97, 129, 129, 133, 133, 135, 155, 252, 252, 278, 301, 301, 307, 307, 332, 343, 398, 508, 559, 559, 581, 624]}, "dispersion_cm-1": {"(ζ, 0, 0)": {"ζ = 0": [0, 0, 0, 9, 9, 91, 102, 104, 106, 106, 109, 119, 130, 137, 168, 249, 251, 286, 292, 303, 305, 328, 328, 331, 357, 359, 561, 565, 598, 642], "ζ = 1/12*": [-11, 8, 19, 19, 23, 91, 100, 103, 104, 106, 110, 118, 130, 137, 168, 249, 251, 285, 290, 303, 306, 327, 330, 332, 361, 361, 560, 565, 599, 642], "ζ = 1/2*": [41, 44, 59, 62, 72, 84, 88, 96, 100, 113, 114, 117, 133, 137, 165, 252, 258, 277, 292, 304, 311, 318, 341, 356, 414, 442, 521, 568, 604, 638], "ζ = 1": [50, 50, 58, 58, 76, 81, 81, 94, 97, 129, 129, 133, 133, 135, 155, 252, 252, 278, 301, 301, 307, 307, 332, 343, 398, 508, 559, 559, 581, 624]}, "(ζ, ζ, 0)": {"ζ = 0": [0, 0, 0, 9, 9, 91, 102, 104, 106, 106, 109, 119, 130, 137, 168, 249, 251, 286, 292, 303, 305, 328, 328, 331, 357, 359, 561, 565, 598, 642], "ζ = 1/12*": [-13, 14, 24, 25, 31, 90, 100, 102, 103, 105, 111, 122, 131, 135, 168, 250, 251, 284, 292, 303, 304, 327, 332, 333, 357, 370, 562, 565, 596, 643], "ζ = 1/4*": [9, 41, 50, 69, 71, 81, 91, 92, 98, 101, 119, 122, 131, 136, 165, 254, 260, 278, 294, 303, 313, 321, 327, 352, 352, 443, 563, 564, 584, 641], "ζ = 1/2": [18, 55, 66, 70, 77, 83, 88, 90, 92, 102, 129, 138, 140, 143, 147, 263, 268, 275, 305, 305, 307, 308, 328, 346, 370, 499, 563, 568, 589, 624]}, "(0, 0, ζ)": {"ζ = 0": [0, 0, 0, 9, 9, 91, 91, 102, 106, 106, 112, 119, 119, 150, 168, 249, 249, 286, 292, 292, 320, 328, 328, 331, 357, 359, 561, 561, 592, 642], "ζ = 1/12*": [-7, -7, 13, 18, 18, 91, 91, 102, 106, 106, 112, 119, 119, 149, 168, 249, 249, 286, 292, 292, 320, 328, 328, 331, 357, 363, 561, 561, 592, 642], "ζ = 1/2*": [35, 35, 53, 53, 72, 88, 88, 90, 109, 109, 110, 128, 129, 129, 164, 249, 249, 278, 294, 294, 321, 321, 329, 334, 379, 443, 560, 560, 577, 642], "ζ = 1": [50, 50, 58, 58, 76, 81, 81, 94, 97, 129, 129, 133, 133, 135, 155, 252, 252, 278, 301, 301, 307, 307, 332, 343, 398, 508, 559, 559, 581, 624]}}, "density_of_states": {"bin_width_cm-1": 40, "percent_of_modes": [2, 16, 18, 12, 2, 0, 10, 12, 7, 2, 2, 2, 0, 4, 4, 4, 1], "percent_imaginary": "<0.1"}, "mean_frequency_cm-1": null, "zero_point_energy_meV_per_atom": null, "vibrational_entropy_J_per_K_mol_atoms": null, "isochoric_heat_capacity_J_per_K_mol_atoms": null}, "ground_state": {"method": "r²SCAN", "program": "our DFT code", "energy_above_hull_meV_per_atom": 0, "magnetic_order": "antiferromagnetic"}, "notes_on_the_results": {"notes": ["The force constants are from frozen waves at 4 distinct wavevectors, on a superlattice that is at least 12 Å across. One more wave was calculated, where the interpolation was imaginary.", "There are imaginary modes at 1 of the 5 wavevectors that were calculated. The lowest calculated mode is 21i cm⁻¹ at q = (1/8, 1/8, 0). It has 50% of its kinetic energy on O, 32% on Ba and 12% on Pu. O moves furthest. So the crystal would probably distort at 0 K, unless zero-point motion prevents it. Heat can make such a structure stable, which harmonic phonons can't show.", "The optical frequencies at Γ are without the shift of the longitudinal modes, which takes none above the highest.", "The sums over the modes don't count as values, since they need every mode to be real. With every imaginary mode taken as a real one of the same size, the sums over the zone give a mean frequency of 243 cm⁻¹, a zero-point energy of 45.3 meV per atom, and at 298 K an entropy of 30.4 and a heat capacity of 21.5 J/(K·mol of atoms). The lowest gap in the spectrum runs from 169 to 248 cm⁻¹.", "The forces are those of its calculated antiferromagnetic order at 0 K.", "The dispersion's lines are in the reciprocal axes of the conventional cell, and run from Γ up to the wave that doubles the primitive cell. A point with * is interpolated, which is least sure for the lowest branches, and can make a real mode imaginary. At ζ = 0 the longitudinal modes have their shift for that direction. Here the interpolation may well make the lowest modes too soft.", "The remaining notes are on the crystal's structure and ground state.", "The ground state's moments on plutonium are the spins alone, without the orbital moments that spin–orbit coupling brings. The real moments on plutonium, and their order, may be quite different, or they may vanish."]}, "run_times": {"this_property": ["Our DFT code, r²SCAN single point, 56 runs (spin-polarised): from 31 s (20 atoms, 108 k-points) to 98 min (160 atoms, 12 k-points) on 16 vCPUs, summing to 13 h.", "Our DFT code, PBEsol+U single point, 4 runs (20 atoms, 36 k-points, spin-polarised): from 32 s (light settings) to 41 s on 4 vCPUs (Intel Xeon), summing to 2.3 min.", "Our DFT code, PBEsol+U single point, 2 runs (20 atoms, spin-polarised): 29 s (150 k-points) and 49 s (256 k-points) on 16 vCPUs (Intel Xeon).", "Our DFT code, PBEsol+U search for the lowest filling of the orbitals, 2 runs (20 atoms, 8 k-points, spin-polarised, light settings): 19 to 65 s each on 4 vCPUs (Intel Xeon).", "Our DFT code, PBEsol+U relaxation, 2 runs (20 atoms, spin-polarised): 46 s (64 k-points, 3 steps) and 66 s (36 k-points, 8 steps) on 16 vCPUs (Intel Xeon).", "Our DFT code, PBEsol+U single point with band energies, 2 runs (20 atoms, 150 k-points, spin-polarised): 26 s (bands at 23 k-points) and 54 s (bands at 85 k-points) on 16 vCPUs (Intel Xeon).", "Our DFT code, PBEsol+U DFPT permittivity and Born charges with their ground state (20 atoms, 72 k-points, 144-point k-mesh for the field's response in a reduced basis, spin-polarised): 5.9 min on 16 vCPUs (Intel Xeon).", "Our DFT code, PBEsol+U DFPT permittivity and Born charges with their ground state (20 atoms, 288 k-points, 1,960-point k-mesh for the field's response in a reduced basis, spin-polarised): 18 min on 32 vCPUs (Intel Xeon).", "phonopy, phonon spectrum and thermal properties from given force constants (10 atoms): 4 s on 4 vCPUs (Intel Xeon).", "phonopy, phonon density of states from given force constants (10 atoms): 4 s on 4 vCPUs (AMD EPYC).", "phonopy, phonon dispersion from given force constants (10 atoms): 2 s on 4 vCPUs (AMD EPYC).", "Together these used 220 vCPU-hours."]}}